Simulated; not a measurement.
{"formula": "SnB2S4", "space_group": "Cccm", "property": "lattice thermal conductivity", "of": {"temperature_K": 300}, "method": {"name": "harmonic phonons by finite displacements in r²SCAN", "program": "Our DFT code for the forces and phonopy 4.13 for the interpolation, with our own scripts for the force constants and sums", "known_error": "In our tests of r²SCAN, 11 of 136 crystals with a measured structure had an imaginary mode, and in 7 crystals whose lowest mode was at 20i to 73i cm⁻¹, VASP's lay within 9 cm⁻¹ of it."}, "notes": ["The values leave out spin–orbit coupling.", "The remaining notes are on the crystal's structure and ground state.", "The gap in r²SCAN is typically 20 to 30% too narrow, by our tests."], "caution": "Some of these results are doubtful; see the notes after them.", "values": {"conductivity_W_per_m_K": null}, "structure": {"cell": {"a": 5.167, "b": 10.068, "c": 10.076}, "sites": [["Sn", "4a", 0, 0, 0.25], ["B", "8l", 0.0004, 0.2542, 0], ["S", "8k", 0.25, 0.25, 0.1428], ["S", "8l", 0.2439, 0.8923, 0]], "relaxed_in": "r²SCAN", "starting_structure": "a calculated one, made by putting other elements into a structure from the Materials Project or the Crystallography Open Database and relaxing it with the learned potential PET-OMat"}, "ground_state": {"method": "r²SCAN", "program": "our DFT code", "energy_above_hull_meV_per_atom": 47, "magnetic_order": "none"}, "notes_on_the_results": {"notes": ["No conductivity was calculated, since the Boltzmann equation needs every phonon to be real.", "There are imaginary modes at 4 of the 6 wavevectors that were calculated. The lowest calculated mode is 27i cm⁻¹ at Γ. It has 99% of its kinetic energy on Sn, and moves the atoms mostly along b. Sn moves furthest. So the crystal would distort at 0 K, unless zero-point motion prevents it. Heat can make such a structure stable, which harmonic phonons can't show.", "The remaining notes are on the crystal's structure and ground state.", "Another structure of this formula, one built by analogy with a form of SrB₂S₄, in space group P2_1/c, lies 27 meV per atom below the crystal."]}, "run_times": {"this_property": ["Our DFT code, r²SCAN single point (14 atoms, 128 k-points): 18 s on 4 vCPUs (AMD EPYC).", "Our DFT code, r²SCAN single point, 57 runs: from 9 s (14 atoms, 128 k-points) to 22 s (28 atoms, 64 k-points) on 16 vCPUs, summing to 15 min.", "Our DFT code, r²SCAN DFPT permittivity and Born charges with their ground state (14 atoms, 81 k-points, further k-points of its own for the field's response): 18 s on 16 vCPUs (AMD EPYC).", "phonopy, phonon spectrum and thermal properties from given force constants (14 atoms): 3 s on 4 vCPUs (AMD EPYC).", "phonopy, phonon density of states from given force constants (14 atoms): 2 s on 4 vCPUs (AMD EPYC).", "Together these used 4.1 vCPU-hours."]}}